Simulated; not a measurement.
{"formula": "Pd5In2Al", "space_group": "Pbam", "property": "orbital make-up of the electronic states", "method": {"name": "r²SCAN, with Löwdin's projections of the states", "program": "our DFT code", "known_error": "In our tests on 61 crystals, our DFT code and VASP agreed within 0.05 eV on a centre and 1 point on a share nine times in ten, but another choice of orbitals often changes a share by 10 to 60% of itself, and typically moves a centre by 0.1 eV, or by 0.3 for an early metal's d and 0.7 for a metal's p."}, "notes": ["Our DFT code projects the states on free atoms' orbitals, made orthogonal by Löwdin's method, and our own script averages over energy, so counts and shares are approximate.", "A shell's centre is the mean energy of the middle 80% of its filled states, over all its element's atoms, and its marks are the means around their 10% and 90% points. Its count includes its share of the bonds, so a formally empty shell has one too.", "Energies are from the Fermi level, and states are counted down to −12 eV, or −17 for In 5s, In 5p and Al 3p. A shell may have gaps between its marks, so its centre is a mean and needn't be a level. Weight in a distant band can pull a mark far out, and the centre too.", "Densities of states are of both spins, and are converged to about 5%, except beside narrow peaks and in dips. Those at the Fermi level are averaged over about 0.1 eV, so beside a steep edge they take in its tail.", "The rest of the states lies in shells that aren't named, such as most elements' outer s, or in no orbital, as between the atoms. Most metals' empty p shells aren't projected on, so their neighbours' counts and shares take in part of that weight.", "These states are calculated without spin–orbit coupling, which would split In 5p."], "structure": {"cell": {"a": 5.561, "b": 10.924, "c": 4.193}, "sites": [["Pd", "2a", 0, 0, 0], ["Pd", "4g", 0.0689, 0.2662, 0], ["Pd", "4h", 0.1806, 0.5991, 0.5], ["In", "4h", 0.1672, 0.8554, 0.5], ["Al", "2c", 0, 0.5, 0]], "relaxed_in": "r²SCAN", "starting_structure": "a calculated one from the Alexandria database"}, "values": {"filled_shells": {"Pd 4d": {"electrons_per_atom": 9.4, "centre_eV": -3.22, "lower_mark_eV": -5.0, "upper_mark_eV": -1.7}, "In 5s": {"electrons_per_atom": 1.1, "centre_eV": -6.46, "lower_mark_eV": -8.6, "upper_mark_eV": -1.5}, "In 5p": {"electrons_per_atom": 2.0, "centre_eV": -3.89, "lower_mark_eV": -7.0, "upper_mark_eV": -0.7}, "Al 3p": {"electrons_per_atom": 2.1, "centre_eV": -3.84, "lower_mark_eV": -7.3, "upper_mark_eV": -0.8}}, "states_at_the_fermi_level_per_eV_per_atom": 0.35, "mean_states_per_eV_per_atom_in_ranges_from_the_fermi_level": {"−1.5 to 0 eV": 0.41, "−0.3 to 0 eV": 0.33, "0 to 0.3 eV": 0.36, "0 to 1.5 eV": 0.3}, "shares_at_the_fermi_level_percent": {"Pd 4d": 45, "In 5p": 31, "Al 3p": 8, "In 5s": 3, "the rest": 13}, "states_at_the_fermi_level_per_eV_per_atom_of_its_element": {"Pd 4d": 0.25, "In 5s": 0.038, "In 5p": 0.43, "Al 3p": 0.22}}, "ground_state": {"method": "r²SCAN", "program": "our DFT code", "energy_above_hull_meV_per_atom": 4, "magnetic_order": "none"}, "notes_on_the_results": {"notes": ["Within 1.5 eV of the Fermi level the density of states, per eV and atom and averaged over about 0.1 eV, is highest (0.82) at the lower end of that range. Within 1.5 eV of the Fermi level it is lowest (0.25) at −0.50 eV."]}, "run_times": {"this_property": ["Our DFT code, r²SCAN single point with density of states (16 atoms, 252 k-points, 1,152-point k-mesh for the density of states): 78 s on 16 vCPUs (Intel Xeon)."]}}